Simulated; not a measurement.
{"material": "amorphous SiO₂/largely crystalline HfO₂ with an oxide layer of 75% Sr and 25% Ta", "family": "dipole layers between amorphous silica and largely crystalline hafnia", "design": {"dopant": "Sr", "codopant": "Ta", "share": 25}, "added_cations_1e14_per_cm2": {"Sr": 5.44, "Ta": 1.81}, "method": "Learned potentials made this structure. NEP89 quenched the two films, and PET-MAD relaxed them, and then, with every mass set to 25 u, melted the middle of the stack at 5000 K, held it at 3200 K for 4.5 ps, cooled it to 1400 K in 9 ps and then to 100 K, and relaxed it. r²SCAN at 500 eV (PAW, Γ point, dipole correction) then relaxed it for up to 12 steps, towards 0.12 eV/Å. Atoms tagged 0 stayed where the potentials put them, and those tagged 2 moved as one body. The undoped stacks' and crystalline oxides' values were calculated beforehand in the DFT code, with the same PAW files. A threshold shift is the vacuum step of a blank, which is the same stack with a layer of HfO₂, less this stack's.", "check_against_measurements": "This method missed its check: for six elements, differences between mean shifts were 0.32 V off, where 0.25 was allowed and predicting no change gives 0.44. That supports a large change's direction, and not its size. The other quantities are unchecked. Measured with Sr alone, in other stacks: the most negative of five caps of unknown dose (Kirsch et al., Applied Physics Letters, 2008), whose shifts were 0.25 to 0.6 V in size (Sivasubramani et al., VLSI Symposium 2007).", "limits": "There is no silicon channel, gate metal or fixed charge, and the layer was put at the interface by hand. The potentials have no explicit long-range electrostatics. PET-MAD's energies favour large dipoles more than r²SCAN's do, so it probably exaggerates differences between layers. The slab's free faces can set its gap. The melt's height is fixed by an assumed volume for each oxide, which the added thickness mostly repeats.", "note": "This is one small glass. Its step scatters from glass to glass by 0.6 to 1.2 V, depending on the layer, so only the mean of many is a prediction. A state's shares are as the DFT code divides it among the atoms, and another division would give other shares.", "zero_of_the_shifts": "The blank only adds HfO₂ to HfO₂, which should shift nothing, yet its vacuum step lies 0.26 ± 0.05 V from that of the stack with no layer, for an unknown cause. So the zero of these shifts is unsure by about that much, and those from the blank were mostly more negative than the measured ones.", "threshold_shift_of_all_cells_V": {"mean": -0.908, "standard_error": 0.078, "cells": 128, "mean_from_the_stack_with_no_layer": -0.643}, "r2SCAN": {"vacuum_step_hafnia_less_silica_eV": -1.073, "slab_gap_eV": 3.097, "highest_filled_state_shares": {"O": 0.94, "Si": 0.03, "Hf": 0.0, "Sr": 0.03, "Ta": 0.0}, "lowest_empty_state_shares": {"O": 0.45, "Si": 0.0, "Hf": 0.49, "Sr": 0.02, "Ta": 0.04}, "threshold_shift_V": -0.497, "largest_force_left_eV_per_angstrom": 0.028, "dopants": {"Sr": {"effective_coordination_number": 4.71, "oxygen_bond_angstrom": 2.487, "share_of_its_oxygens_on_Si": 0.58, "share_of_its_oxygens_on_Hf": 0.42}, "Ta": {"effective_coordination_number": 4.67, "oxygen_bond_angstrom": 1.918, "share_of_its_oxygens_on_Si": 0.4, "share_of_its_oxygens_on_Hf": 0.6}}, "Si_O_Si_bridges": 44, "oxygens_on_one_Si": 9, "O_O_bonds": 0}, "structure_from_the_learned_potentials": {"cell_angstrom": [10.5, 10.5, 29.0], "elements": "O Si Si O O Si Si O O Si O O O O O O Si Si O O O O O Si O O O O O Si O O Si Si Si O O O O O Si O Si O O Si O Si O O O O O O Si Si Si O Si O Si O O O O O Si Si Si O O O O O O O Hf O O Hf Hf O Hf O Hf O O Hf O O O Hf O O Hf O Hf O O Hf O O O O Hf O O O Hf Hf O O O Hf O Hf O Hf O O O Hf O Hf O Hf O O O Hf O O Hf O O Hf O Hf O O O Hf O O O Sr O O Sr O O O O Ta O Ta Sr Sr Sr O O O Sr", "tags": "0111011010010010000011001111000001011000110100110100011000110100110110001221211212112121121222211112112222122112222121112112211212111221221121221111111111111111111", "positions_angstrom": [[3.617, 1.126, 7.216], [9.746, 0.107, 11.726], [6.089, 9.773, 9.55], [7.138, 0.4, 9.073], [2.63, 7.328, 5.389], [5.815, 2.692, 11.638], [3.662, 0.63, 10.506], [6.095, 4.151, 5.626], [5.498, 5.991, 15.908], [1.507, 3.139, 6.012], [9.418, 0.23, 5.843], [1.853, 8.127, 9.828], [2.141, 4.634, 5.773], [0.182, 6.115, 5.835], [5.945, 2.823, 10.008], [10.441, 2.784, 5.68], [6.279, 2.517, 5.817], [1.749, 6.162, 6.165], [7.219, 9.412, 6.695], [8.988, 1.961, 7.766], [0.011, 9.412, 11.108], [6.434, 9.537, 11.106], [2.459, 2.173, 5.115], [8.832, 9.543, 6.796], [0.506, 4.103, 14.807], [4.024, 7.867, 11.228], [6.18, 6.336, 10.533], [3.885, 5.308, 11.106], [9.32, 8.074, 6.4], [2.61, 7.685, 8.485], [4.846, 8.746, 6.156], [6.202, 2.205, 7.416], [6.778, 5.261, 6.617], [6.821, 10.397, 12.455], [9.443, 6.507, 6.771], [9.256, 1.141, 10.457], [1.62, 7.713, 12.358], [1.699, 2.822, 7.607], [9.465, 6.393, 8.403], [7.808, 2.2, 5.365], [4.299, 5.0, 12.662], [5.649, 5.911, 12.979], [3.26, 8.761, 5.933], [8.286, 6.272, 12.336], [5.09, 1.649, 5.1], [9.194, 1.832, 6.141], [2.706, 1.616, 9.678], [2.501, 8.504, 11.262], [9.324, 9.931, 8.294], [6.998, 4.022, 11.831], [3.969, 6.852, 8.799], [2.619, 8.9, 7.41], [6.53, 4.688, 8.117], [8.412, 10.125, 12.611], [1.441, 8.142, 13.944], [3.077, 2.262, 8.243], [6.088, 8.315, 7.062], [6.265, 6.781, 6.572], [6.888, 5.658, 11.881], [6.851, 1.588, 12.345], [3.602, 1.123, 5.585], [4.552, 1.435, 11.558], [8.343, 5.433, 6.272], [1.749, 6.509, 7.773], [4.563, 10.316, 9.458], [4.762, 3.446, 12.776], [5.746, 3.326, 8.494], [8.716, 0.814, 8.934], [4.575, 6.6, 10.319], [5.972, 8.356, 8.695], [3.092, 10.142, 5.082], [4.138, 3.494, 8.343], [4.259, 9.757, 19.281], [0.233, 7.946, 21.894], [0.282, 9.697, 23.849], [10.446, 9.945, 16.595], [1.648, 9.695, 22.374], [1.726, 1.12, 15.228], [7.393, 9.723, 20.216], [6.897, 2.688, 22.392], [3.156, 7.884, 19.801], [5.485, 0.943, 21.904], [2.804, 1.985, 16.818], [8.818, 2.771, 18.13], [9.488, 4.44, 23.484], [1.892, 2.527, 20.231], [8.34, 9.693, 23.914], [8.056, 4.378, 19.465], [8.171, 4.22, 15.065], [8.008, 4.438, 22.106], [9.38, 1.742, 15.288], [6.896, 6.19, 22.392], [3.083, 9.693, 23.908], [8.342, 6.193, 23.914], [1.647, 2.694, 22.371], [1.874, 9.716, 20.254], [0.641, 9.578, 18.418], [5.274, 8.565, 16.772], [2.064, 5.59, 17.053], [6.9, 9.69, 22.388], [9.85, 0.612, 19.231], [1.836, 6.357, 20.158], [5.526, 2.689, 23.865], [5.481, 4.438, 21.906], [1.646, 6.195, 22.374], [2.763, 7.946, 22.09], [7.559, 6.177, 20.282], [8.011, 7.94, 22.101], [9.487, 7.942, 23.484], [0.312, 2.492, 19.028], [10.182, 4.508, 19.337], [5.482, 7.934, 21.905], [8.341, 2.688, 23.918], [9.489, 0.942, 23.483], [5.527, 6.187, 23.865], [0.716, 6.159, 18.447], [0.231, 4.444, 21.893], [5.152, 10.333, 17.535], [4.286, 0.845, 16.04], [1.963, 8.065, 18.158], [0.284, 2.695, 23.85], [9.546, 3.662, 16.342], [9.827, 5.58, 16.953], [4.23, 4.443, 23.486], [5.526, 9.691, 23.855], [8.266, 7.957, 19.804], [10.078, 7.877, 18.997], [2.765, 0.943, 22.088], [7.541, 7.787, 18.037], [4.23, 7.942, 23.486], [4.126, 1.828, 18.409], [6.891, 0.665, 17.765], [3.137, 0.885, 19.903], [2.761, 4.447, 22.09], [0.283, 6.193, 23.851], [7.886, 1.005, 19.38], [0.236, 0.948, 21.892], [4.231, 0.942, 23.485], [2.764, 8.927, 14.329], [7.248, 2.704, 20.231], [8.014, 0.941, 22.098], [5.896, 6.737, 17.656], [3.084, 2.694, 23.901], [3.084, 6.196, 23.906], [1.132, 6.751, 14.732], [9.733, 7.329, 10.412], [3.31, 3.586, 15.709], [3.22, 5.452, 13.758], [4.893, 7.82, 14.475], [0.942, 2.994, 17.25], [6.851, 4.841, 18.01], [5.863, 9.924, 13.623], [4.558, 6.796, 19.078], [2.041, 5.023, 15.288], [10.491, 0.996, 12.906], [0.079, 0.367, 14.917], [8.936, 3.007, 13.05], [9.077, 6.642, 14.87], [5.929, 3.734, 16.008], [1.809, 0.795, 18.263], [0.064, 9.009, 14.135], [2.779, 10.108, 11.448], [3.675, 0.601, 13.726]]}, "structure_after_r2SCAN": {"cell_angstrom": [10.5, 10.5, 29.0], "elements": "O Si Si O O Si Si O O Si O O O O O O Si Si O O O O O Si O O O O O Si O O Si Si Si O O O O O Si O Si O O Si O Si O O O O O O Si Si Si O Si O Si O O O O O Si Si Si O O O O O O O Hf O O Hf Hf O Hf O Hf O O Hf O O O Hf O O Hf O Hf O O Hf O O O O Hf O O O Hf Hf O O O Hf O Hf O Hf O O O Hf O Hf O Hf O O O Hf O O Hf O O Hf O Hf O O O Hf O O O Sr O O Sr O O O O Ta O Ta Sr Sr Sr O O O Sr", "tags": "0111011010010010000011001111000001011000110100110100011000110100110110001221211212112121121222211112112222122112222121112112211212111221221121221111111111111111111", "positions_angstrom": [[3.617, 1.126, 7.216], [9.754, 0.186, 11.7], [6.089, 9.778, 9.553], [7.135, 0.398, 9.06], [2.63, 7.328, 5.389], [5.818, 2.741, 11.631], [3.677, 0.655, 10.502], [6.095, 4.151, 5.626], [5.444, 6.144, 15.891], [1.507, 3.139, 6.012], [9.418, 0.23, 5.843], [1.862, 8.148, 9.824], [2.141, 4.634, 5.773], [0.182, 6.115, 5.835], [5.962, 2.838, 10.002], [10.441, 2.784, 5.68], [6.279, 2.517, 5.817], [1.749, 6.162, 6.165], [7.219, 9.412, 6.695], [8.988, 1.961, 7.766], [0.021, 9.49, 11.081], [6.448, 9.573, 11.112], [2.459, 2.173, 5.115], [8.832, 9.543, 6.796], [0.477, 4.254, 14.743], [4.022, 7.897, 11.226], [6.173, 6.38, 10.522], [3.884, 5.336, 11.106], [9.32, 8.074, 6.4], [2.61, 7.685, 8.485], [4.846, 8.746, 6.156], [6.202, 2.205, 7.416], [6.778, 5.261, 6.617], [6.84, 10.467, 12.446], [9.443, 6.507, 6.771], [9.239, 1.191, 10.43], [1.614, 7.798, 12.362], [1.699, 2.822, 7.607], [9.465, 6.393, 8.403], [7.808, 2.2, 5.365], [4.293, 5.047, 12.669], [5.648, 5.958, 12.972], [3.26, 8.761, 5.933], [8.283, 6.329, 12.301], [5.09, 1.649, 5.1], [9.194, 1.832, 6.141], [2.705, 1.627, 9.678], [2.504, 8.549, 11.256], [9.324, 9.931, 8.294], [6.983, 4.079, 11.808], [3.969, 6.852, 8.799], [2.619, 8.9, 7.41], [6.53, 4.688, 8.117], [8.431, 10.192, 12.592], [1.425, 8.281, 13.931], [3.077, 2.262, 8.243], [6.088, 8.315, 7.062], [6.265, 6.781, 6.572], [6.879, 5.71, 11.867], [6.867, 1.65, 12.33], [3.602, 1.123, 5.585], [4.57, 1.475, 11.541], [8.343, 5.433, 6.272], [1.749, 6.509, 7.773], [4.564, 10.322, 9.457], [4.756, 3.489, 12.772], [5.746, 3.326, 8.494], [8.708, 0.818, 8.925], [4.568, 6.625, 10.321], [5.972, 8.356, 8.695], [3.092, 10.142, 5.082], [4.138, 3.494, 8.343], [4.175, 9.96, 19.224], [0.108, 8.187, 21.817], [0.157, 9.938, 23.772], [10.408, 10.131, 16.54], [1.523, 9.936, 22.297], [1.706, 1.286, 15.16], [7.296, 9.955, 20.138], [6.772, 2.929, 22.315], [3.093, 8.106, 19.759], [5.36, 1.184, 21.827], [2.766, 2.157, 16.768], [8.758, 2.98, 18.077], [9.363, 4.68, 23.407], [1.805, 2.743, 20.162], [8.215, 9.934, 23.837], [8.007, 4.605, 19.441], [8.131, 4.386, 15.002], [7.883, 4.679, 22.028], [9.372, 1.918, 15.222], [6.772, 6.43, 22.315], [2.958, 9.934, 23.831], [8.217, 6.433, 23.837], [1.522, 2.935, 22.294], [1.793, 9.943, 20.192], [0.582, 9.783, 18.374], [5.217, 8.741, 16.722], [2.049, 5.777, 17.035], [6.775, 9.931, 22.311], [9.777, 0.807, 19.154], [1.75, 6.584, 20.095], [5.402, 2.929, 23.788], [5.356, 4.679, 21.829], [1.521, 6.436, 22.297], [2.638, 8.186, 22.013], [7.48, 6.414, 20.214], [7.886, 8.181, 22.024], [9.362, 8.182, 23.407], [0.249, 2.689, 18.948], [10.122, 4.726, 19.246], [5.357, 8.175, 21.828], [8.216, 2.929, 23.84], [9.364, 1.183, 23.406], [5.402, 6.428, 23.788], [0.667, 6.388, 18.381], [0.106, 4.685, 21.815], [5.106, 10.506, 17.49], [4.261, 1.023, 16.0], [1.911, 8.281, 18.1], [0.159, 2.935, 23.772], [9.509, 3.861, 16.282], [9.803, 5.78, 16.849], [4.105, 4.683, 23.409], [5.401, 9.932, 23.778], [8.193, 8.192, 19.744], [9.998, 8.091, 18.918], [2.64, 1.184, 22.011], [7.465, 8.004, 17.986], [4.105, 8.182, 23.409], [4.075, 2.027, 18.36], [6.83, 0.881, 17.706], [3.077, 1.11, 19.852], [2.636, 4.688, 22.013], [0.158, 6.433, 23.773], [7.824, 1.232, 19.318], [0.111, 1.189, 21.815], [4.106, 1.182, 23.408], [2.748, 9.067, 14.317], [7.172, 2.929, 20.163], [7.888, 1.182, 22.02], [5.828, 6.924, 17.626], [2.959, 2.935, 23.824], [2.959, 6.436, 23.828], [1.112, 6.897, 14.723], [9.726, 7.406, 10.384], [3.293, 3.766, 15.71], [3.196, 5.534, 13.728], [4.863, 7.925, 14.432], [0.902, 3.188, 17.181], [6.819, 5.053, 17.976], [5.89, 10.009, 13.627], [4.482, 7.0, 19.045], [1.998, 5.174, 15.278], [10.484, 1.123, 12.846], [0.06, 0.53, 14.864], [8.959, 3.155, 13.01], [9.019, 6.836, 14.785], [5.904, 3.878, 16.013], [1.75, 1.004, 18.208], [0.054, 9.151, 14.098], [2.797, 10.144, 11.45], [3.688, 0.724, 13.718]]}, "run_times": ["melt and quench of 2 cells with the learned potential PET-MAD, 64 runs (163 atoms): 2,571 to 5,003 s each on 4 vCPUs (AMD EPYC, Intel Xeon).", "r²SCAN relaxation, 128 runs (163 atoms): 130 to 856 s each on 16 vCPUs (AMD EPYC, Intel Xeon).", "HSE06 single point, 4 runs (163 atoms): 419 to 709 s each on 16 vCPUs (AMD EPYC, Intel Xeon)."]}